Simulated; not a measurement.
{"formula": "Fe3Rh2Pt", "space_group": "P4/mmm", "property": "magnetic ground state among collinear orders", "method": {"name": "r²SCAN", "program": "dft", "known_error": "On metals of V to Ni other than oxides and halides in our tests, it told rightly whether a magnet has a net moment or is an antiferromagnet in 82 of 96, made strong magnets' net moments 14% too large on average, and gave moments to 13 of 22 that have no magnetic order. Its competing phases and elements may have used any of our builds. Put on one zero, their energies agreed within 0.13 meV per atom in nine of ten, but about one magnetic run in fifty ended in another state."}, "notes": ["The moments are spins alone, and a site's is that within a sphere whose radius is about 0.4 of its atom's shortest bond.", "A label such as Fe1 counts that element's sites, in the structure's order.", "The values with spin–orbit coupling rest on a further run, with no atom moved and the spins started along c. All the others leave it out.", "r²SCAN puts the magnetic metals Cr, Fe and Co too low in energy beside many of their compounds, so one that has been made can seem unstable, most of all where that element is among its competing phases.", "Plain r²SCAN's moments in the antiferromagnetic metals that we tested were about right where the measured ones are large, but 1 to 2 μB too high where those are about 2 μB or less. Plain r²SCAN also gives moments, small or large, to many metals that have no magnetic order."], "caution": "Some of these results are doubtful; see the notes after them.", "values": {"magnetic_order": "antiferromagnetic", "kind_of_order_is_decided_in_this_method": true, "net_moment_μB_per_formula_unit": 0.0, "site_moments_μB": {"Fe1": [3.34, -3.34], "Fe2": [3.35, -3.35]}, "with_spin_orbit": {"sizes_of_spin_moments_μB": {"Fe": 3.34}}, "without_it_on_the_same_k_points": {"sizes_of_spin_moments_μB": {"Fe": 3.35}}, "list_of_orders": [{"order": "spins opposed in none of the Fe1–Fe1 pairs at 2.86 Å, none of the Fe1–Fe2 pairs at 3.24 Å and all of the Fe2–Fe2 pairs at 3.53 Å", "energy_meV_per_magnetic_atom": -8.5}, {"order": "the ground state's order (spins opposed in all of the Fe1–Fe1 pairs at 2.86 Å, all of the Fe1–Fe2 pairs at 3.24 Å and all of the Fe2–Fe2 pairs at 3.53 Å)", "energy_meV_per_magnetic_atom": -3.5}, {"order": "parallel spins", "energy_meV_per_magnetic_atom": 0}]}, "structure": {"cell": {"a": 2.816, "c": 10.162}, "sites": [["Fe", "1a", 0, 0, 0], ["Fe", "2g", 0, 0, 0.3248], ["Rh", "2h", 0.5, 0.5, 0.1641], ["Pt", "1d", 0.5, 0.5, 0.5]], "relaxed_in": "r²SCAN", "starting_structure": "a calculated one from the Alexandria database"}, "ground_state": {"method": "r²SCAN", "program": "dft", "energy_above_hull_meV_per_atom": 39}, "notes_on_the_results": {"notes": ["By their coarse meshes of k-points, the list's energies can be several meV off.", "Spins are opposed in all of the Fe1–Fe1 pairs at 2.82 Å and in all of the Fe2–Fe2 pairs at 2.82 Å.", "This is the lowest state found from 20 collinear starts. The list's distances and energies, per Fe, are from rougher runs with fewer k-points, on the structure relaxed from parallel spins. With the two compared states relaxed and with the full k-points, this state lies 18.9 meV per Fe below parallel spins. The order that is lowest in the list ends 12.6 meV per Fe above this one. The list leaves out further states, from +6.6 up.", "This order ends lower than in the list, after a relaxation that strains the crystal by up to 1.7% and shifts atoms by up to 0.05 Å."]}}